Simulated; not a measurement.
{"formula": "RbK2MoO4", "space_group": "Fmm2", "property": "refractive index and optical absorption", "method": {"name": "r²SCAN+U by independent particles, moved to HSE06's gap, without excitons, local fields, phonons or spin–orbit coupling", "program": "dft", "known_error": "We have no test on magnets, and in our tests on 54 other crystals with direct gaps over 1.2 eV, it missed the refractive index measured below the gap by 3% on average."}, "notes": ["In a magnet one shift for all transitions is crude, and those within an ion's own shell, which colour many such crystals, are missing.", "The onsets share the error of HSE06's gap. In our one test on a magnet of a 4d or 5d metal HSE06's gap was about 2 eV wider than the measured one, and in 44 magnetic insulators of 3d metals it missed by 0.7 eV on average.", "The remaining notes are on the crystal's structure and ground state.", "The gap in r²SCAN+U may be too narrow, but a U on Mo or W can also open a gap in a crystal that is really a metal.", "r²SCAN+U can choose the wrong magnetic order, or give one to a crystal that really has none.", "A U can give moments to a compound with one d electron that really has none, as it does the metal SrVO₃, and VO₂, whose ions really pair."], "caution": "Some of these results are doubtful; see the notes after them.", "values": {"refractive_index_at_long_wavelengths": 1.79, "electronic_permittivity": 3.2, "refractive_index_at_589_nm": 1.85, "refractive_index_at_589_nm_by_polarisation": {"along a": 1.85, "along b": 1.89, "along c": 1.82}, "birefringence_at_long_wavelengths": 0.072, "birefringence_at_589_nm": 0.07, "abbe_number": null, "onset_of_direct_absorption_at_1_per_μm_eV": 2.72, "onset_above_band_gap_eV": 0.57, "onset_of_direct_absorption_at_10_per_μm_eV": 5.18, "direct_absorption_at_589_nm_per_μm": 0, "efficiency_of_an_ideal_solar_cell_0.5_μm_thick_by_direct_absorption_percent": 10.6}, "structure": {"cell": {"a": 8.407, "b": 9.897, "c": 7.488}, "sites": [["Rb", "4a", 0, 0, 0], ["K", "8b", 0.25, 0.25, 0.276], ["Mo", "4a", 0, 0, 0.4798], ["O", "8c", 0, 0.171, 0.5785], ["O", "8d", 0.1848, 0, 0.3494]], "relaxed_in": "r²SCAN+U (U = 2.7 eV on Mo)", "starting_structure": "a calculated one from the Alexandria database"}, "ground_state": {"method": "r²SCAN+U", "program": "dft", "energy_above_hull_meV_per_atom": 13, "magnetic_order": "antiferromagnetic", "kind_of_order_is_decided_in_this_method": false}, "notes_on_the_results": {"notes": ["Every transition is moved up by 0.32 eV, which makes the least direct gap 2.15 eV, as in HSE06. That is also its band gap.", "The transition across r²SCAN+U's least direct gap is weak: its Kane energy 2|p|²/m is 0.02 eV, as a mean over polarisations (0.00 along a, 0.00 along b and 0.06 along c). No transition at that point up to 3.0 eV higher has a mean Kane energy of 1 eV.", "Direct absorption that is under 1 per μm, but can still matter in a thick piece, begins at the least direct gap of 2.15 eV.", "Some polarisation reaches 1 per μm at 2.40 eV, and each has done so by 2.93 eV. But they don't all reach it at once until 4.13 eV. By axis, it is first reached at 2.67 eV along a, 2.74 eV along b and 2.75 eV along c.", "Up to 9 eV, the mean ε₂, smoothed by 0.1 eV, has peaks of 0.33 at 4.0 eV, 3.2 at 5.8 eV, 2.8 at 6.8 eV and 4.9 at 7.6 eV.", "The mean index rises by 0.0408 from 656 to 486 nm, for an Abbe number of 20.9, which doesn't count, since the crystal absorbs at or near those wavelengths.", "Sunlight (AM1.5G) offers 11.5 mA/cm² above the band gap of 2.15 eV, of which a film 500 nm thick on a mirror, with no reflection at its front, absorbs 6.3. With only the radiative loss of a perfect absorber with that gap, a film's efficiency would be 10.6%.", "The order of its spins splits polarisations that the given structure makes alike, so the spread of the onsets is unsure, and the birefringence may owe something to that order.", "HSE06 can hold up moments and open a false gap in a compound of a 4d or 5d metal that is really a metal, as many ruthenates and molybdates are.", "The remaining notes are on the crystal's structure and ground state.", "The lowest calculated mixture of competing phases rests on the fitted energy of Mo, with which that metal's compounds are usually off by 0.1 eV for each of its atoms, and seldom by over 0.3. Alloys and other metal-rich compounds of Mo are left out in r²SCAN+U, and one of them might lower the mixture.", "The magnetic order is undecided, since the lowest states are too close to rank with confidence.", "The gap depends on the order: in r²SCAN+U and on the same k-points, another state, with a net moment of 1.0 μB per formula unit, has a gap that is 0.15 eV narrower."]}, "run_times": {"this_property": ["HSE06 single point with band energies, 2 runs (16 atoms, 24 k-points, bands at 5 k-points, spin-polarised): 57 to 58 s each on 16 vCPUs (Intel Xeon).", "PBEsol+U single point, 2 runs (16 atoms, 12 k-points, spin-polarised): 15 to 16 s each on 4 vCPUs (Intel Xeon).", "PBEsol+U search for the lowest filling of the orbitals (16 atoms, 12 k-points, spin-polarised, light settings): 86 s on 4 vCPUs (Intel Xeon).", "r²SCAN+U single point with independent-particle optics (16 atoms, 144 k-points, 72-point k-mesh for the optics, 136 bands, k·p interpolation between the k-points, spin-polarised): 57 s on 16 vCPUs (AMD EPYC).", "r²SCAN+U single point with independent-particle optics (16 atoms, 144 k-points, 1 k-point for the optics, 36 empty bands, spin-polarised): 2.2 min on 16 vCPUs (Intel Xeon).", "Together these used 89 vCPU-minutes."]}}